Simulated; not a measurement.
{"formula": "Ta2Ru3Rh3", "space_group": "Pmmm", "property": "relaxed structure and formation energy", "method": {"name": "r²SCAN", "program": "dft", "known_error": "On alloys and other crystals with few anions or none in our tests, it missed measured formation enthalpies by 0.05 eV per atom and volumes by 1.5% on average. Its competing phases and elements may have used any of our builds. Put on one zero, their energies agreed within 0.13 meV per atom in nine of ten, but about one magnetic run in fifty ended in another state."}, "notes": ["A learned potential took the relaxation's first steps, and DFT finished it. No distortion of lower symmetry was looked for, except any that an order of spins or orbitals brings, so the crystal may be unstable against one.", "The values with spin–orbit coupling rest on a further run, with no atom moved and the spins started along c. All the others leave it out.", "The hull is built from a list of measured and predicted phases of these elements, in the same method. Most of those were relaxed by a learned potential and then loosely by DFT, which in a few left the potential's cell as it was.", "In our tests the cohesive energies of 22 transition metals missed by 0.4 eV per atom on average, and a compound carries its elements' errors in proportion.", "The states at the Fermi level are averaged over about 0.1 eV.", "A label such as Ru1 counts that element's sites, in the structure's order.", "The formation energy is relative to bcc Ta, hcp Ru and fcc Rh.", "Our list of phases has no other structure of this formula, so none was compared."], "caution": "Some of these results are doubtful; see the notes after them.", "values": {"formation_energy_eV_per_atom": -0.431, "energy_above_hull_meV_per_atom": 27, "cohesive_energy_eV_per_atom": 6.82, "band_gap_eV": 0.0, "states_at_fermi_level_per_eV_per_atom": 0.89, "unenhanced_sommerfeld_coefficient_mJ_per_K2_per_mol_of_atoms": 2.09, "density_g_per_cm3": 13.98, "volume_Å3_per_atom": 14.45, "magnetic_order": "ferromagnetic", "kind_of_order_is_decided_in_this_method": false, "net_moment_μB_per_formula_unit": 0.25, "formation_energy_with_spin_orbit_eV_per_atom": -0.432, "band_gap_with_spin_orbit_eV": 0.0, "states_at_fermi_level_with_spin_orbit_per_eV_per_atom": 0.9, "dimensions_of_bonding": 3, "is_polar": false, "nearest_neighbours_Å": {"Rh–Rh": 2.73, "Ru–Rh": 2.73, "Ta–Ru": 2.73}, "neighbours": {"Ta": "6 Ru (4 at 2.73 and 2 at 2.74 Å) and 6 Rh (4 at 2.73 and 2 at 2.74 Å) [cuboctahedron]", "Ru1": "4 Ta at 2.73 Å, 4 Ru at 2.73 Å and 4 Rh at 2.74 Å [cuboctahedron]", "Ru2": "8 Rh at 2.73 Å and 4 Ta at 2.74 Å [cuboctahedron]", "Ru3": "4 Ta at 2.73 Å, 4 Ru at 2.73 Å and 4 Rh at 2.74 Å [cuboctahedron]", "Rh1": "4 Rh at 2.73 Å, 4 Ru at 2.73 Å and 4 Ta at 2.74 Å [cuboctahedron]", "Rh2": "2 Rh at 2.73 Å, 6 Ru (2 at 2.73 and 4 at 2.74 Å) and 4 Ta at 2.73 Å [cuboctahedron]"}, "shortest_distances_of_other_pairs_Å": {"Ta–Ta": 3.85}, "lowest_mixture_of_other_formulas": [{"formula": "TaRh3", "space_group": "Pm-3m", "share_of_atoms": 0.5, "formation_energy_eV_per_atom": -0.649, "structure_is_from": "the Materials Project"}, {"formula": "Ta3Ru5", "space_group": "Pbam", "share_of_atoms": 0.333, "formation_energy_eV_per_atom": -0.401, "structure_is_by_analogy": true}, {"formula": "Ru", "share_of_atoms": 0.167}], "energy_above_that_mixture_meV_per_atom": 27}, "structure": {"cell": {"a": 3.862, "b": 3.872, "c": 7.734}, "sites": [["Ta", "2q", 0, 0, 0.2491], ["Ru", "1b", 0.5, 0, 0], ["Ru", "1d", 0.5, 0, 0.5], ["Ru", "1e", 0, 0.5, 0], ["Rh", "1g", 0, 0.5, 0.5], ["Rh", "2t", 0.5, 0.5, 0.251]], "relaxed_in": "r²SCAN", "before_relaxation": {"source": "a calculated one from the Alexandria database", "space_group": "Pmmm", "cell": {"a": 3.892, "b": 3.901, "c": 7.818}, "sites": [["Ta", "2q", 0, 0, 0.2492], ["Ru", "1b", 0.5, 0, 0], ["Ru", "1d", 0.5, 0, 0.5], ["Ru", "1e", 0, 0.5, 0], ["Rh", "1g", 0, 0.5, 0.5], ["Rh", "2t", 0.5, 0.5, 0.2509]]}}, "notes_on_the_results": {"notes": ["The magnetic order is undecided, since the lowest states are too close to rank with confidence. DFT often gives a metal weak moments that the real one lacks, so this one's may not be real."]}, "run_times": {"relaxation_and_ground_state": ["The learned potential PET-MAD, first guess at the structure, which DFT may not use (8 atoms): 13 s on 4 vCPUs (AMD EPYC).", "r²SCAN single point, 8 runs (8 atoms): from 11 s (294 k-points, light settings) to 26 s (320 k-points, spin-polarised, light settings) on 4 vCPUs (AMD EPYC), summing to 2.6 min.", "r²SCAN single point, 8 runs (spin-polarised): from 11 s (16 atoms, 147 k-points, light settings) to 26 s (16 atoms, 150 k-points, light settings) on 16 vCPUs (AMD EPYC), summing to 2.1 min.", "r²SCAN relaxation, 3 runs (8 atoms, 4 steps): from 11 s (800 k-points) to 18 s (320 k-points, spin-polarised) on 16 vCPUs (AMD EPYC), summing to 44 s.", "r²SCAN single point with band energies (8 atoms, 800 k-points, bands at 330 k-points, spin-polarised): 22 s on 16 vCPUs (AMD EPYC).", "r²SCAN single point with density of states (8 atoms, 160 k-points, 1,280-point k-mesh for the density of states, spin-polarised): 16 s on 16 vCPUs (AMD EPYC).", "r²SCAN+SOC single point with density of states (8 atoms, 160 k-points, 1,280-point k-mesh for the density of states): 51 s on 16 vCPUs (AMD EPYC).", "Together these used 81 vCPU-minutes."]}}